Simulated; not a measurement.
{"title": "HF breaking the last Ge–Ge back bond of (*Ge)GeF₃, with a second HF as the proton's relay, on Ge(100)-(2×1), with one H on each dimer atom (after 2 HF)", "sort": "cleavage of the last back bond", "process": "chemical etching, by neutral molecules or atoms in a vacuum, with no ions, light or solvent", "equation": "(*Ge)GeF₃ + HF(g) + HF(g) → *GeH + GeF₄(g) + HF(g)", "notation": "A star marks an atom that is bound to the rest of the solid, a dot a dangling bond, and (g) one molecule or atom in the gas.", "surface": "Ge(100)-(2×1), with one H on each dimer atom. On the reacting Ge atom, F took the place of H. The surface had already been through (*Ge)₂(*GeH)GeF + HF(g) → (*Ge)₂GeF₂ + *GeH₂. Then came (*Ge)₂GeF₂ + HF(g) → (*Ge)GeF₃ + *GeH. Each earlier step gave the lowest such product that a search found, whatever its barrier.", "molecules": ["HF, hydrogen fluoride"], "series": [{"series": "A molecule breaks one of a surface atom's bonds (the etchant: HF; the surface: Ge(100)-(2×1), with one H on each dimer atom; the site: 1; the bond: to *Ge (a back bond); the atom's end groups: F₃; the atom's bonds to the solid: 1; the earlier steps: 2 × HF)", "what_changes": "the proton's relay", "here": "HF"}, {"series": "A molecule breaks one of a surface atom's bonds (the etchant: HF; the proton's relay: HF; the atom's end groups: F₃; the atom's bonds to the solid: 1; the earlier steps: 2 × HF; the kind of bond: one to the solid)", "what_changes": "the surface and its site", "here": "Ge(100)-(2×1), with one H on each dimer atom; site 1; (*Ge)GeF₃; bond to *Ge (a back bond)"}, {"series": "A molecule breaks one of a surface atom's bonds (the etchant: HF; the proton's relay: HF; the surface: Ge(100)-(2×1), with one H on each dimer atom; the site: 1; the atom's end groups at first: F; the kind of bond: one to the solid; the earlier steps' gas: HF)", "what_changes": "the number of earlier steps on that atom, and where an atom has unlike bonds the one that breaks", "here": "2, (*Ge)GeF₃, bond to *Ge (a back bond)"}], "method": {"slab": "The slab was cut from the bulk crystal, with 7 atomic layers and an H-capped back. The lowest 2 layers and their H are held. For this record DFT relaxed all but the 32 held atoms of the slab's 84 (Ge₅₆H₂₅F₃), in a periodic cell of 11.31 by 11.31 Å at 90° (1.28 nm²) that is 27.5 Å high. The cell's sides and the held atoms' places were set beforehand, with our DFT code, another plane-wave PAW code.", "dft": "Plane-wave PAW DFT in VASP 6.6.1, with a cutoff of 500 eV, a 2×2 mesh of k-points shifted from Γ by 0.5 and 0.5 of a step, Gaussian smearing of 0.01 eV and a dipole correction. Each gas is one molecule in a box, at the same cutoff. The PAW datasets are VASP's F_GW_new, Ge_GW, Ge_d and H_GW, whose projectors are applied in real space on slabs. Of an element's two, the one with the d shell as valence is for its atoms in the bonds that the search named, those that leave, those bound to N, O or F before the step, and a gas's. Structures were converged on r²SCAN+rVV10's own forces, to 0.03 eV/Å unless a doubt says otherwise, by our optimiser, in which a learned potential only chooses the next point. Each energy is then a single point from a fresh start, with its total moment held at a whole number. Where a closed shell on a slab had orbitals that polarise easily, or a narrow gap, a start with opposed moments was tried too, and a triplet if that won, if the gap was narrow or, in r²SCAN+rVV10, if one atom had filled and empty levels close together. A molecule with a small gap was tried at other total moments. Other methods began from r²SCAN+rVV10's moments, and on a slab kept an open shell's total. The lowest state is given, and that search can miss a lower one. The values in HSE06-D3(BJ), rev-vdW-DF2 and RPBE are such single points on r²SCAN+rVV10's structures, and not those methods' own minima or saddles. RPBE has no dispersion term, so can put a state that dispersion binds, as it does a large adsorbed molecule, far too high. Short launches in RPBE start each run, seed its spins, and print the charges of r²SCAN+rVV10's orbitals, which they then hold still. Their energies and forces, of which VASP can warn, aren't used. HSE06's exact exchange is on VASP's coarser grid (PRECFOCK = Fast), which by an estimate puts about 1% of such cases off by 0.02 to 0.05 eV, or over 10% of a small value.", "search": "Paths were searched with the potential PET-MAD (PET-MAD-S 1.6, learned from r²SCAN without spin), with D3(BJ) added. From 1 choice of reacting atoms it relaxed 153 poses with the bonds half made, tried to climb from 3 of them to saddles, and drove the bonds from 42 other starts, and found 1 path. 2 of the lowest paths were then tried in DFT. The record gives one that runs downhill from the gas if there is one, and otherwise the lowest, preferring those without side reactions. Each saddle has a negative curvature in DFT, and was followed down on both sides. A lower path, or another reaction altogether, may exist. Any barrier between the gas and the path's start wasn't searched for in DFT. Beside those counts, a second search from 22 new starts, with another learned potential, offered DFT one further path. The path that is given came from it. The lowest product was also sought by a second search, from new starts.", "clusters": "A value “on a cluster” is the slab's in HSE06-D3(BJ), plus the named method's less HSE06-D3(BJ)'s on H15F5Ge8, which is cut from each structure around the reacting atoms, with H on its 11 cut bonds. A gas is its own cluster. Those runs are PySCF's, all-electron and scalar-relativistic (X2C), with density fitting and no counterpoise correction. The functionals are in x2c-TZVPPall with added diffuse functions, and the VV10 and rVV10 terms are evaluated on densities that were converged without them. Whatever the cluster leaves out, such as most of a molecule's binding by dispersion, stays the hybrid's. As a test of the cut, the change from r²SCAN+rVV10 to HSE06-D3(BJ) in the reaction energy differs by 0.05 eV between cluster and slab, or 3% of that value. In six steps of deposition, ωB97M-V's values on a cluster lay a mean 0.07 eV (6%) from its values on the whole slab in our DFT code, mostly binding more, and 0.19 eV (25%) for one adsorption.", "zero_point_terms": "They are harmonic, from the vibrations of 13 atoms at and around the reacting bonds, with all the others held. DFT's are from central differences of 0.03 Å, which soften the turning of an X–H, so that a free H₂'s or HF's reads up to about 200i cm⁻¹. "}, "known_errors": ["Where 17 saddles from the same search were set against experiments, mostly for small molecules on silicon and metals, r²SCAN+rVV10's energy from the gas was off by 0.38 eV on average (70% of their mean size), and too low in 16. Against seven measured activation energies of eliminations from silanes, halodisilanes and germanes in the gas, r²SCAN+rVV10 with zero-point terms was off by 0.18 eV on average (8%), and missed our mark on the changes between like reactions (0.28 eV off, or about 100% of their mean size). On those molecules ωB97M-V (7%) and CCSD(T) (5%) met our marks. The highest step of one atom's removal didn't predict the measured activation energies of eight whole etches of Si and SiO₂, and missed our mark. Three of those, all by halogens or their atoms, had a stage for which no path to a stable product was found, and the other five were off by 0.8 eV on average (about 80%). These checks, and any counts of repeated searches, are from calculations in our DFT code, another code. The quickest 26 of 28 steps that were searched afresh in both codes had the same sort of outcome, though in one a search found only a part of the path. Their r²SCAN+rVV10 barriers and other energies differed by a mean 0.018 eV (under 2%), and by at most 0.05 eV but for two reaction energies (0.13 and 0.28 eV), whose searches probably found different products. The other 2 weren't compared.", "In a random 44 steps with a whole barrier, a harder search from another seed moved that by a mean 0.04 eV (3%), and lowered no highest saddle by over 0.05 eV, but in two it found only a barrier 0.3 or 0.5 eV (5 or 48%) higher. Of eight with a partial or stray path, it lowered one by 1.05 eV (75% of those barriers' mean). Of 11 with no barrier, it gave a saddle in one. ", "Energies are electronic ones, extrapolated to no smearing, with no zero-point, thermal or entropy terms and no spin–orbit coupling. They hold for this slab and coverage, and the slab's size wasn't varied for this case.", "A surface that earlier steps prepared may not be in its lowest form. ", "The earlier steps leave the group in a pit, where its neighbours' new atoms can press on it, and its leaving relieves that strain. "], "doubts": ["Some of these results are doubtful; see the notes after them."], "reacting_bonds": {"mechanism_searched": "The reacting Ge atom gains F, and the Ge atom from which it parts gains H. The proton goes by way of a second HF, which takes it and gives up one of its own.", "site_and_mechanism": "by a relay", "bonds_to_form": ["Ge49–F85", "F87–H86", "Ge41–H88"], "bonds_to_break": ["F85–H86", "F87–H88", "Ge49–Ge41"]}, "outcome": "One saddle was found on the path. After that the new bonds are made, but what leaves had to be dragged off, and fell back when it was let go, so the path's end is no minimum. The path's end lies 0.33 eV above the saddle, so the whole step needs more than its barrier. The step's largest rise is from the path's start to the products apart.", "values": [{"quantity": "barrier, for a part of the step", "definition": "The energy of the saddle less that of the path's start.", "eV": {"r²SCAN+rVV10": 1.62, "HSE06-D3(BJ)": 1.82, "rev-vdW-DF2": 1.53, "RPBE": 1.88, "ωB97M-V on a cluster": 1.91}, "agreement": "The slab's 3 methods with dispersion span 0.29 eV, or 18% of r²SCAN+rVV10's value.", "zero_point_term_to_add_eV": {"r²SCAN+rVV10": -0.19}}, {"quantity": "saddle's energy from the gas, for a part of the step", "definition": "The energy of the saddle less that of the reactants apart. It's negative where the saddle lies below the gas's level.", "eV": {"r²SCAN+rVV10": 0.78, "HSE06-D3(BJ)": 1.16, "rev-vdW-DF2": 0.77, "RPBE": 1.67, "ωB97M-V on a cluster": 1.2}, "agreement": "The slab's 3 methods with dispersion agree on the sign, and span 0.39 eV, or 50% of r²SCAN+rVV10's value. RPBE, without dispersion, has the same sign as r²SCAN+rVV10.", "zero_point_term_to_add_eV": {"r²SCAN+rVV10": -0.02}}, {"quantity": "largest rise, with further reactions", "definition": "Each method's own largest rise from one state to a later one, between the reactants and the products, among the states that it calculated. In r²SCAN+rVV10 it's from the path's start to the products apart. In r²SCAN+rVV10 its surface after the step lies 1.15 eV above the lowest product found, so a better way to the gas may need up to that much less. It isn't that of the equation as written, since other bonds have changed too (in the surface after the step, Ge56–H88 formed, and Ge41–Ge56 parted).", "eV": {"r²SCAN+rVV10": 2.46, "HSE06-D3(BJ)": 2.37, "rev-vdW-DF2": 2.24, "RPBE": 1.88, "ωB97M-V on a cluster": 2.28}, "agreement": "The slab's 3 methods with dispersion span 0.22 eV, or 9% of r²SCAN+rVV10's value.", "zero_point_term_to_add_eV": {"r²SCAN+rVV10": -0.2}}, {"quantity": "adsorption energy", "definition": "The energy of the path's start less that of the reactants apart. It's negative where the gas binds, before it reacts. Only places near the reacting sites were searched.", "eV": {"r²SCAN+rVV10": -0.84, "HSE06-D3(BJ)": -0.66, "rev-vdW-DF2": -0.76, "RPBE": -0.21, "ωB97M-V on a cluster": -0.7}, "agreement": "The slab's 3 methods with dispersion agree on the sign, and span 0.18 eV, or 21% of r²SCAN+rVV10's value. RPBE, without dispersion, has the same sign as r²SCAN+rVV10.", "zero_point_term_to_add_eV": {"r²SCAN+rVV10": 0.17}}, {"quantity": "reaction energy, with further reactions", "definition": "The energy of the products apart less that of the reactants apart. It's negative where the step releases energy. The surface after was relaxed from this path's end, and may not be in its lowest form. It isn't that of the equation as written, since other bonds have changed too (in the surface after the step, Ge56–H88 formed, and Ge41–Ge56 parted).", "eV": {"r²SCAN+rVV10": 1.62, "HSE06-D3(BJ)": 1.7, "rev-vdW-DF2": 1.48, "RPBE": 0.89, "ωB97M-V on a cluster": 1.58}, "agreement": "The slab's 3 methods with dispersion agree on the sign, and span 0.22 eV, or 14% of r²SCAN+rVV10's value. RPBE, without dispersion, has the same sign as r²SCAN+rVV10.", "zero_point_term_to_add_eV": {"r²SCAN+rVV10": -0.04}}, {"quantity": "reaction energy to the lowest product found", "definition": "The same equation's energy, to the lowest product of a separate search over sites and conformers, which a learned potential proposed and DFT relaxed. No path to that product was calculated. This case's series take this value. Its route or site: by a relay. In it Ge41 is bonded to H88, Ge56, Ge36 and Ge33; H88 is bonded to Ge41.", "eV": {"r²SCAN+rVV10": 0.47, "HSE06-D3(BJ)": 0.53, "rev-vdW-DF2": 0.58, "RPBE": -0.04}, "agreement": "The slab's 3 methods with dispersion agree on the sign, and span 0.11 eV, or 23% of r²SCAN+rVV10's value. RPBE, without dispersion, has the opposite sign to r²SCAN+rVV10."}], "notes": ["Where two minima follow each other on the path, the saddle between them wasn't located. They can differ in conformation or in bonding.", "No rate is given, since the barrier or the vibrations that were calculated don't support one."], "states": {"about": "All of these are r²SCAN+rVV10's, unless a key names another method. An atom's number is its place in the cell, and a bonded neighbour is any atom within about 1.3 times the sum of the covalent radii, which at a saddle can be a mere contact. Energies count from the surface before the step, with any arriving gas far away. An imaginary wavenumber is from DFT's curvature along a direction that the optimiser's model gave, so its size is roughly a lower limit. Stiff vibrations are the harmonic ones above 1300 cm⁻¹, of the atoms around the reacting bonds alone. A slab's gap and edges are those of the whole thin slab at its k-points, surface states and underside included, so they aren't the material's own. Those points omit Γ, so they can overstate even the slab's gap, and serve only to compare states. Where a molecule has no bound empty level, its LUMO is a state of its box. The dipole is the whole cell's, and is positive where its positive end is on top. Bader's charges are left out where their basins were doubtful, and on a slab with covalent bonds between like atoms, where their signs can mislead. Hirshfeld's are on another scale, and are usually several times smaller. ", "in_order": [{"state": "the surface before the step", "is": "a minimum", "lengths_Å": {"Ge49–Ge41": 2.44}, "stiff_vibrations_per_cm": [2106], "bonded_neighbours_Å": {"Ge41": "Ge49 2.44, Ge56 2.45, Ge33 2.47, Ge36 2.47", "Ge49": "F81 1.73, F80 1.75, F83 1.75, Ge41 2.44"}, "hirshfeld_charges_e": {"Ge41": 0.02, "Ge49": 0.47}, "gap_eV": {"r²SCAN+rVV10": 1.48, "HSE06-D3(BJ)": 1.85}, "band_edges_from_the_vacuum_eV": {"r²SCAN+rVV10": {"highest_filled": -5.47, "lowest_empty": -3.99}, "HSE06-D3(BJ)": {"highest_filled": -5.67, "lowest_empty": -3.82}}, "dipole_e_Å": -0.4}, {"state": "the first arriving gas", "is": "a molecule of HF", "lengths_Å": {"F85–H86": 0.92}, "stiff_vibrations_per_cm": [4055], "bonded_neighbours_Å": {"F85": "H86 0.92", "H86": "F85 0.92"}, "hirshfeld_charges_e": {"F85": -0.22, "H86": 0.22}, "homo_lumo_gap_eV": {"r²SCAN+rVV10": 9.72, "HSE06-D3(BJ)": 10.73}}, {"state": "the second arriving gas", "is": "a molecule of HF", "lengths_Å": {"F87–H88": 0.92}, "stiff_vibrations_per_cm": [4055], "bonded_neighbours_Å": {"F87": "H88 0.92", "H88": "F87 0.92"}, "hirshfeld_charges_e": {"F87": -0.22, "H88": 0.22}, "homo_lumo_gap_eV": {"r²SCAN+rVV10": 9.72, "HSE06-D3(BJ)": 10.73}}, {"state": "the path's start", "is": "a minimum", "energy_eV": -0.84, "lengths_Å": {"Ge49–F85": 3.02, "F87–H86": 1.54, "Ge41–H88": 4.31, "F85–H86": 0.96, "F87–H88": 0.96, "Ge49–Ge41": 2.48}, "stiff_vibrations_per_cm": [2122, 3173, 3398], "bonded_neighbours_Å": {"Ge41": "Ge56 2.44, Ge36 2.47, Ge49 2.48, Ge33 2.50", "Ge49": "F80 1.74, F83 1.75, F81 1.81, Ge41 2.48", "F85": "H86 0.96", "H86": "F85 0.96", "F87": "H88 0.96", "H88": "F87 0.96"}, "hirshfeld_charges_e": {"Ge41": 0.04, "Ge49": 0.47, "F85": -0.18, "H86": 0.14, "F87": -0.16, "H88": 0.14}, "gap_eV": {"r²SCAN+rVV10": 1.48, "HSE06-D3(BJ)": 1.84}, "dipole_e_Å": -0.41}, {"state": "the saddle", "is": "a saddle", "energy_eV": 0.78, "lengths_Å": {"Ge49–F85": 2.33, "F87–H86": 1.28, "Ge41–H88": 1.77, "F85–H86": 1.04, "F87–H88": 1.49, "Ge49–Ge41": 2.46}, "angles_deg": {"H86–F85–Ge49": 115, "Ge41–Ge49–F85": 81, "F85–H86–F87": 170, "H88–F87–H86": 89, "F87–H88–Ge41": 139, "Ge49–Ge41–H88": 94}, "imaginary_wavenumber_per_cm": 722, "stiff_vibrations_per_cm": [2063, 2138], "bonded_neighbours_Å": {"Ge41": "H88 1.77, Ge49 2.46, Ge36 2.49, Ge33 2.51, Ge56 2.76", "Ge49": "F80 1.73, F81 1.73, F83 1.77, F85 2.33, Ge41 2.46", "F85": "H86 1.04, Ge49 2.33", "H86": "F85 1.04", "F87": "none", "H88": "Ge41 1.77, Ge56 1.83"}, "hirshfeld_charges_e": {"Ge41": 0.08, "Ge49": 0.49, "F85": -0.19, "H86": 0.1, "F87": -0.21, "H88": 0.0}, "gap_eV": {"r²SCAN+rVV10": 1.43, "HSE06-D3(BJ)": 1.8}, "dipole_e_Å": -0.58, "other_bonds_since_the_reactants": "Ge56–H88 formed"}, {"state": "intermediate 1", "is": "a minimum", "energy_eV": 0.25, "lengths_Å": {"Ge49–F85": 1.92, "F87–H86": 0.98, "Ge41–H88": 1.71, "F85–H86": 1.43, "F87–H88": 2.54, "Ge49–Ge41": 2.47}, "other_bonds_since_the_reactants": "Ge56–H88 formed, and Ge41–Ge56 parted"}, {"state": "the path's end", "is": "no minimum, but the point to which the atoms were dragged", "energy_eV": 1.11, "lengths_Å": {"Ge49–F85": 1.71, "F87–H86": 0.93, "Ge41–H88": 1.79, "F85–H86": 1.89, "F87–H88": 4.09, "Ge49–Ge41": 4.14}, "other_bonds_since_the_reactants": "Ge56–H88 formed, and Ge41–Ge56 parted"}, {"state": "the surface after the step", "is": "a minimum", "lengths_Å": {"Ge41–H88": 1.79}, "stiff_vibrations_per_cm": [1708, 2079], "bonded_neighbours_Å": {"Ge41": "H88 1.79, Ge33 2.53, Ge36 2.53", "H88": "Ge56 1.63, Ge41 1.79"}, "hirshfeld_charges_e": {"Ge41": 0.1, "H88": -0.07}, "gap_eV": {"r²SCAN+rVV10": 1.36, "HSE06-D3(BJ)": 1.72}, "band_edges_from_the_vacuum_eV": {"r²SCAN+rVV10": {"highest_filled": -4.8, "lowest_empty": -3.44}, "HSE06-D3(BJ)": {"highest_filled": -4.98, "lowest_empty": -3.25}}, "dipole_e_Å": 0.04, "other_bonds_since_the_reactants": "Ge56–H88 formed, and Ge41–Ge56 parted"}, {"state": "the first leaving gas", "is": "a molecule of GeF₄", "lengths_Å": {"Ge49–F85": 1.69}, "bonded_neighbours_Å": {"Ge49": "F80 1.69, F85 1.69, F81 1.69, F83 1.69", "F85": "Ge49 1.69"}, "hirshfeld_charges_e": {"Ge49": 0.79, "F85": -0.2}, "homo_lumo_gap_eV": {"r²SCAN+rVV10": 8.15, "HSE06-D3(BJ)": 9.75}}, {"state": "the second leaving gas", "is": "a molecule of HF", "lengths_Å": {"F87–H86": 0.92}, "stiff_vibrations_per_cm": [4050], "bonded_neighbours_Å": {"H86": "F87 0.92", "F87": "H86 0.92"}, "hirshfeld_charges_e": {"H86": 0.22, "F87": -0.22}, "homo_lumo_gap_eV": {"r²SCAN+rVV10": 9.72, "HSE06-D3(BJ)": 10.72}}]}, "structures": {"about": "Positions in Å of the reacting groups and the atoms that hold them, with the vacuum along +z. The minima and saddles are r²SCAN+rVV10's. The slab is periodic in its plane, so two bonded atoms may be printed a cell apart.", "the path's start": "Ge33 2.79 5.68 12.76; Ge36 5.73 2.87 12.59; Ge41 4.16 4.06 14.08; Ge49 5.32 5.16 15.98; Ge56 3.28 2.15 15.32; F80 4.85 6.71 16.61; F81 4.92 4.21 17.46; F83 7.04 5.09 16.30; F85 2.32 5.25 16.26; H86 2.39 5.17 17.22; F87 2.88 4.87 18.65; H88 3.75 4.59 18.34", "the saddle": "Ge33 2.78 5.73 12.72; Ge36 5.72 2.85 12.60; Ge41 4.25 4.22 14.08; Ge49 5.12 5.11 16.20; Ge56 3.26 1.99 15.37; F80 5.23 6.74 16.76; F81 4.77 4.11 17.57; F83 6.85 4.75 16.15; F85 2.88 5.69 16.47; H86 2.20 5.03 16.06; F87 1.48 4.21 15.39; H88 2.74 3.65 14.81", "the surface after the step": "Ge33 2.87 5.61 12.73; Ge36 5.60 2.94 12.62; Ge41 4.62 4.60 14.26; Ge56 3.24 1.91 15.50; H88 3.60 3.47 15.20"}, "notes_on_the_results": {"doubts": ["By intermediate 1, Ge41–Ge56 parted too. The equation doesn't show that, and the energies include it.", "By the surface after the step, Ge56–H88 formed too. The equation doesn't show that, and the energies include it.", "One of the potential's lowest adsorbed complexes reacted as DFT relaxed it, by this step or another, so there may be a way with no barrier."]}, "run_times": ["search for the lowest product with the learned potential PET-MAD and D3(BJ), 4 runs (82 to 88 atoms): 126 to 267 s each on 16 vCPUs (AMD EPYC).", "relaxations with the learned potential PET-MAD and D3(BJ) (84 atoms): 164 s on 8 vCPUs (AMD EPYC).", "search for the step's paths with the learned potential PET-MAD and D3(BJ) (88 atoms): 4,443 s on 16 vCPUs (Intel Xeon).", "starts for a second search with the learned potential PET-MAD and D3(BJ) (88 atoms): 320 s on 8 vCPUs (AMD EPYC).", "searches for saddles and their ends with a learned potential, and not DFT (88 atoms): 275 s on one shared H100.", "single points on a second search's paths with the learned potential PET-MAD and D3(BJ) (88 atoms): 61 s on 4 vCPUs (AMD EPYC).", "first guesses at the step's saddles with the learned potential PET-MAD and D3(BJ) (86 atoms): 262 s on 16 vCPUs (AMD EPYC).", "relaxations with a learned potential, and not DFT (81 atoms): 11 s on one shared H100.", "checks of the proposed structures with the learned potential PET-MAD and D3(BJ) (86 atoms): 32 s on 8 vCPUs (AMD EPYC).", "single points of a molecule or a capped cluster in HSE06-D3(BJ), ωB97M-V, r²SCAN+rVV10, in a triple-zeta basis, in PySCF, 2 runs (21 to 24 atoms): 168 to 238 s each on 16 vCPUs (AMD EPYC).", "single points of a molecule or a capped cluster in HSE06-D3(BJ), ωB97M-V, r²SCAN+rVV10, in a triple-zeta basis, in PySCF, 3 runs (2 to 5 atoms): 8 to 34 s each on 8 vCPUs (AMD EPYC).", "single points of a molecule or a capped cluster in HSE06-D3(BJ), ωB97M-V, r²SCAN+rVV10, in a triple-zeta basis, in PySCF, 2 runs (28 atoms): 261 to 279 s each on 32 vCPUs (AMD EPYC, Intel Xeon)."]}